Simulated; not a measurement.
{"formula": "CrVO4", "space_group": "C2/m", "property": "effective masses", "method": {"name": "r²SCAN+U without spin–orbit coupling or phonons, as the bare bands' conductivity masses, averaged over each edge's carriers at 300 K", "program": "The DFT code and BoltzTraP2 26.3.1", "known_error": "We have no test on magnets, whose masses depend strongly on the functional and the U."}, "notes": ["A carrier's mass is the harmonic mean over directions.", "The distance to the next band is the least at one k-point, among the states within 0.1 eV of the edge.", "A density-of-states mass is that of one band with both spins which would hold as many carriers.", "The moments are held in their order, which a real crystal may have lost at 300 K. Another order, even of nearly the same energy, can halve or double a heavy mass.", "These masses can depend strongly on the U, and with the same U two codes differed by a quarter in one of our tests. Real carriers in such a crystal may hop as small polarons, which are left out.", "Coordinates of k are in the reciprocal axes of the conventional cell.", "The remaining notes are on the crystal's structure and ground state.", "A crystal with this formula and space group has been made, but this one began from another, predicted structure, and needn't have the same arrangement of atoms.", "In our tests on oxides, the gap in r²SCAN with a U missed measured ones by 0.5 eV on average, and was about as often too wide as too narrow.", "r²SCAN+U can choose the wrong magnetic order, or give one to a crystal that really has none."], "caution": "Some of these results are doubtful; see the notes after them.", "values": {"electron_mass_mₑ": 2.7, "electron_masses_by_direction_mₑ": {"along b": 1.1, "at 26° from [101]": 5.2, "at 9° from [10−1]": 34}, "electron_density_of_states_mass_mₑ": 4.9, "effective_density_of_conduction_states_at_300_K_per_cm3": 2.8e+20, "conduction_bottom_at": "near k = (0.9, 0.31, 0.05)", "distance_to_the_next_conduction_band_of_its_spin_eV": 0.17, "distance_to_the_conduction_bottom_of_the_other_spin_eV": 0.16, "hole_mass_mₑ": 1.2, "hole_masses_by_direction_mₑ": {"along b": 0.55, "normal to the bc plane": 1.8, "along c": 6.5}, "hole_density_of_states_mass_mₑ": 1.3, "effective_density_of_valence_states_at_300_K_per_cm3": 3.6e+19, "valence_top_at": "zone-boundary point k = (0, 0, 0.5)", "distance_to_the_next_valence_band_of_its_spin_eV": 0.22, "distance_to_the_valence_top_of_the_other_spin_eV": 1.51}, "structure": {"cell": {"a": 11.87, "b": 3.737, "c": 6.426, "beta": 107.59}, "sites": [["Cr", "4i", 0.2058, 0, 0.313], ["V", "4i", 0.1014, 0, 0.7297], ["O", "4i", 0.0488, 0, 0.3473], ["O", "4i", 0.1442, 0, 0.9982], ["O", "4i", 0.2568, 0, 0.643], ["O", "4i", 0.3705, 0, 0.3085]], "relaxed_in": "r²SCAN+U (U = 1 eV on Cr and 1 eV on V)", "starting_structure": "a calculated one from the Open Quantum Materials Database"}, "ground_state": {"method": "r²SCAN+U", "program": "dft", "energy_above_hull_meV_per_atom": 31, "magnetic_order": "ferromagnetic"}, "notes_on_the_results": {"notes": ["The gap of these bands, 1.23 eV, is well under HSE06's, 2.37, but HSE06 can overstate the gaps of such compounds, so either may be the nearer.", "The remaining notes are on the crystal's structure and ground state.", "The crystal lies 31 meV per atom above another structure of this formula, a measured one (COD 1537316) in space group Cmcm."]}, "run_times": {"this_property": ["r²SCAN+U single point with band energies, 6 runs (12 atoms, 288 k-points, spin-polarised): from 10 s (bands at 1 k-point) to 25 s (bands at 250 k-points) on 16 vCPUs (AMD EPYC), summing to 1.9 min.", "BoltzTraP2, band interpolation and Boltzmann transport (12 atoms, 7 bands, 611 irreducible k-points): 12 s on 4 vCPUs (AMD EPYC).", "Together these used 31 vCPU-minutes."]}}